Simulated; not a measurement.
{"formula": "SrSnOSe", "space_group": "Pnma", "property": "relaxed structure and formation energy", "method": {"name": "r²SCAN+rVV10", "program": "dft", "known_error": "On layered crystals in our tests, it missed measured formation enthalpies by 0.08 eV per atom and volumes by 1.9% on average. Its competing phases and elements may have used one too. Put on one zero, their energies agreed within 0.13 meV per atom in nine of ten, but about one magnetic run in fifty ended in another state."}, "notes": ["A learned potential took the relaxation's first steps, and DFT finished it. No distortion of lower symmetry was looked for, except any that an order of spins or orbitals brings, so the crystal may be unstable against one.", "The values with spin–orbit coupling rest on a further run, with no atom moved. All the others leave it out.", "The hull is built from a list of measured and predicted phases of these elements, in the same method. Most of those were relaxed by a learned potential and then loosely by DFT, which in a few left the potential's cell as it was.", "Our list of phases has no other structure of this formula, so none was compared.", "The gap in r²SCAN+rVV10 is typically 20 to 30% too narrow, by our tests."], "values": {"formation_energy_eV_per_atom": -1.829, "energy_above_hull_meV_per_atom": 116, "cohesive_energy_eV_per_atom": 4.57, "band_gap_eV": 1.75, "gap_is_direct": true, "least_direct_gap_eV": 1.75, "density_g_per_cm3": 5.21, "volume_Å3_per_atom": 23.99, "magnetic_order": "none", "formation_energy_with_spin_orbit_eV_per_atom": -1.825, "band_gap_with_spin_orbit_eV": 1.71, "least_direct_gap_with_spin_orbit_eV": 1.71, "dimensions_of_bonding": 2, "is_polar": false, "nearest_neighbours_Å": {"Sn–O": 2.02, "Sr–O": 2.45, "Sn–Se": 2.76}, "neighbours": {"Sr": "3 O (2 at 2.45 and 1 at 2.50 Å) and 3 Se (1 at 3.29 and 2 at 3.34 Å)", "Sn": "1 O at 2.02 Å and 2 Se at 2.76 Å [SnOSe₂ trigonal pyramid]", "O": "1 Sn at 2.02 Å and 3 Sr (2 at 2.45 and 1 at 2.50 Å)", "Se": "2 Sn at 2.76 Å (93° apart) and 3 Sr (1 at 3.29 and 2 at 3.34 Å)"}, "shortest_distances_of_other_pairs_Å": {"Sr–Sn": 3.51, "Sr–Sr": 3.79, "Sn–Sn": 3.86}, "lowest_mixture_of_other_formulas": [{"formula": "SrSnO3", "space_group": "Pnma", "share_of_atoms": 0.417, "formation_energy_eV_per_atom": -2.567, "structure_is_from": "the Materials Project"}, {"formula": "SrSe", "space_group": "Fm-3m", "share_of_atoms": 0.333, "formation_energy_eV_per_atom": -2.388, "structure_is_from": "the Materials Project"}, {"formula": "SnSe", "space_group": "Pnma", "share_of_atoms": 0.167, "formation_energy_eV_per_atom": -0.478, "structure_is_from": "the Materials Project"}, {"formula": "Sn", "share_of_atoms": 0.083}], "energy_above_that_mixture_meV_per_atom": 116}, "structure": {"cell": {"a": 7.417, "b": 3.99, "c": 12.97}, "sites": [["Sr", "4c", 0.1883, 0.25, 0.0623], ["Sn", "4c", 0.1815, 0.25, 0.7917], ["O", "4c", 0.4944, 0.25, 0.5951], ["Se", "4c", 0.123, 0.25, 0.3866]], "relaxed_in": "r²SCAN+rVV10", "before_relaxation": {"source": "a calculated one from the Open Quantum Materials Database", "space_group": "Pnma", "cell": {"a": 7.089, "b": 4.031, "c": 14.679}, "sites": [["Sr", "4c", 0.1998, 0.25, 0.0467], ["Sn", "4c", 0.1652, 0.25, 0.805], ["O", "4c", 0.4741, 0.25, 0.5886], ["Se", "4c", 0.1236, 0.25, 0.3883]]}}, "notes_on_the_results": {"notes": ["Through its 3 O and 3 Se, Sr shares a face with 1 Sn, edges with 6 Sr, and corners with 6 Sn. Through its 1 O and 2 Se, Sn shares a face with 1 Sr, and corners with 6 Sr and 2 Sn (Sn–Se–Sn 93°).", "The strongest bonds, judged by their lengths, form layers, and the shortest contact between those is Sn–O at 3.45 Å.", "The formation energy is relative to fcc Sr (ferromagnetic in r²SCAN+rVV10, unlike the real metal; the moments lower that metal by about 8 meV per Sr atom), grey Sn, O₂ molecules and trigonal Se.", "No moments survive from a start with parallel spins.", "The band gap is direct, at Γ."]}, "run_times": {"relaxation_and_ground_state": ["The learned potential PET-MAD, first guess at the structure, which DFT may not use (16 atoms): 12 s on 4 vCPUs (Intel Xeon).", "r²SCAN+rVV10 single point, 2 runs (16 atoms): 13 s (16 k-points) and 26 s (24 k-points, spin-polarised) on 4 vCPUs (AMD EPYC).", "r²SCAN+rVV10 single point (16 atoms, 112 k-points): 15 s on 16 vCPUs (AMD EPYC).", "r²SCAN+rVV10 relaxation, 2 runs (16 atoms, 24 k-points): 9 s (2 steps) and 16 s (11 steps) on 16 vCPUs (AMD EPYC).", "r²SCAN+rVV10 single point with band energies, 2 runs (16 atoms, 24 k-points): 8 s (bands at 21 k-points) and 15 s (bands at 70 k-points) on 16 vCPUs (AMD EPYC).", "r²SCAN+rVV10+SOC single point with band energies (16 atoms, 16 k-points, bands at 13 k-points): 24 s on 16 vCPUs (AMD EPYC).", "Together these used 27 vCPU-minutes."]}}